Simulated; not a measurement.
{"formula": "Fr2S3", "space_group": "Cmc2_1", "property": "refractive index and optical absorption", "method": {"name": "r²SCAN+rVV10 by independent particles, moved to HSE06's gap, without excitons, local fields, phonons or spin–orbit coupling", "program": "dft", "known_error": "In our tests on 54 crystals with direct gaps over 1.2 eV, it missed the refractive index measured below the gap by 3% on average, while Abbe numbers were about a quarter too high, and absorption near the edge was often only half the measured."}, "notes": ["Local fields, which are strong in a molecule or a molecular ion, would lower the index most along its bonds, and can halve the birefringence.", "The onsets share the error of HSE06's gap. In our tests on 150 semiconductors to which it gave 1 to 4 eV, HSE06 missed the measured gap by 0.3 eV on average, and was up to about 1 eV too narrow in ionic ones.", "Coordinates of k are in the reciprocal axes of the conventional cell.", "The remaining notes are on the crystal's structure and ground state.", "Nearly all the compounds of Fr from which the hull is built are copies of like elements' compounds, so a missing competing phase is likelier than usual.", "The gap in r²SCAN+rVV10 is typically 20 to 30% too narrow, by our tests."], "structure": {"cell": {"a": 7.681, "b": 11.291, "c": 8.092}, "sites": [["Fr", "4a", 0, 0.0686, 0], ["Fr", "4a", 0, 0.3998, 0.2241], ["S", "4a", 0, 0.2924, 0.6951], ["S", "8b", 0.2189, 0.3321, 0.8377]], "relaxed_in": "r²SCAN+rVV10", "starting_structure": "a guess, made by putting other elements into another crystal's structure, with its cell estimated from like compounds, by learned potentials and a fit to DFT's volumes"}, "values": {"refractive_index_at_long_wavelengths": 2.0, "electronic_permittivity": 4.01, "refractive_index_at_589_nm": 2.09, "refractive_index_at_589_nm_by_polarisation": {"along a": 2.26, "along b": 1.97, "along c": 2.04}, "birefringence_at_long_wavelengths": 0.242, "birefringence_at_589_nm": 0.284, "abbe_number": null, "onset_of_direct_absorption_at_1_per_μm_eV": 2.59, "onset_above_band_gap_eV": 0.22, "onset_of_direct_absorption_at_10_per_μm_eV": 3.93, "direct_absorption_at_589_nm_per_μm": 0, "efficiency_of_an_ideal_solar_cell_0.5_μm_thick_by_direct_absorption_percent": 10.1}, "ground_state": {"method": "r²SCAN+rVV10", "program": "dft", "energy_above_hull_meV_per_atom": 0, "magnetic_order": "none"}, "notes_on_the_results": {"notes": ["Every transition is moved up by 0.80 eV, which makes the least direct gap 2.45 eV, as in HSE06. The band gap in HSE06 is 2.37 eV, and without phonons nothing is absorbed between the two.", "The transition across r²SCAN+rVV10's least direct gap, at the zone-boundary point k = (0, 1, 0), is weak: its Kane energy 2|p|²/m is 0.11 eV, as a mean over polarisations (0.00 along a, 0.00 along b and 0.32 along c). The first transition at that point whose mean Kane energy is 1 eV or more lies 2.39 eV higher.", "Some polarisation reaches 1 per μm at 2.48 eV, and at 2.79 eV all of them do, a spread of 0.31 eV. By axis, it is first reached at 2.79 eV along a, 2.61 eV along b and 2.48 eV along c.", "Up to 9 eV, the mean ε₂, smoothed by 0.1 eV, has peaks of 3.3 at 5.5 eV, 2.9 at 6.1 eV, 5.5 at 7.7 eV and 5.1 at 8.5 eV.", "The mean index rises by 0.1106 from 656 to 486 nm, for an Abbe number of 9.9, which doesn't count, since the crystal absorbs at or near those wavelengths.", "Sunlight (AM1.5G) offers 7.9 mA/cm² above the band gap of 2.37 eV, of which a film 500 nm thick on a mirror, with no reflection at its front, absorbs 5.3 by direct transitions. With only the radiative loss of a perfect absorber with that gap, a film's efficiency would be 10.1%."]}, "run_times": {"this_property": ["HSE06 single point with band energies (10 atoms, 36 k-points, bands at 6 k-points): 29 s on 32 vCPUs (Intel Xeon).", "r²SCAN+rVV10 single point with independent-particle optics, 2 runs (10 atoms, 48 k-points): 74 s (1 k-point for the optics, 21 empty bands) and 9.3 min (61 empty bands, k·p interpolation between the k-points) on 4 vCPUs (Intel Xeon).", "Together these used 57 vCPU-minutes."]}}